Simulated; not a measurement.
{"material": "amorphous Ni₄₂W₃₅B₁₅P₈", "nominal_atomic_percent": {"B": 15.0, "Ni": 42.0, "P": 8.0, "W": 35.0}, "how_its_cells_were_made": "The learned potential PET-MAD-S 1.6 cooled 6 melts of about 100 atoms (starting temperature 4200 to 4400 K) at 120 K/ps, with its pressure corrected to DFT's, to 45% of their starting temperature, and then to 300 K in a few ps. VASP, in r²SCAN at one k-point, without spin, then relaxed each glass's atoms and volume at 0 K. So fast a quench leaves more disorder than a real glass has, and the composition may really crystallise or unmix.", "cell": "Number 5 of 6. One cell's values scatter about the glass's.", "atoms_in_the_cell": {"B": 14, "Ni": 41, "P": 8, "W": 34}, "structure": {"method": "A learned potential's quench, relaxed in r²SCAN by VASP.", "cubic_cell_side_angstrom": 10.492, "positions_angstrom": {"B": [[9.11, 5.65, 6.16], [7.89, 4.16, 8.59], [8.47, 0.86, 7.83], [1.47, 5.35, 2.6], [1.48, 4.72, 6.64], [0.81, 9.14, 8.75], [0.86, 8.14, 1.36], [5.05, 3.75, 0.66], [4.57, 7.32, 9.55], [4.71, 0.39, 2.91], [10.4, 7.88, 7.98], [3.7, 8.94, 6.67], [2.11, 6.38, 6.13], [10.41, 2.39, 3.78]], "Ni": [[7.65, 10.08, 6.46], [1.25, 5.12, 8.92], [5.13, 9.1, 0.36], [4.58, 3.13, 6.31], [3.79, 7.34, 5.44], [3.47, 5.17, 7.22], [4.47, 9.09, 8.55], [5.1, 6.97, 7.58], [0.82, 3.19, 5.32], [1.64, 1.35, 3.67], [5.84, 4.78, 8.25], [10.42, 8.25, 3.88], [6.7, 3.2, 4.87], [7.69, 9.73, 0.33], [6.45, 1.37, 3.28], [8.52, 2.41, 3.39], [6.47, 7.39, 5.53], [6.22, 9.76, 2.28], [8.26, 3.2, 1.3], [9.05, 4.12, 4.89], [0.31, 6.22, 7.1], [1.81, 3.42, 2.8], [1.38, 9.63, 2.48], [3.3, 2.96, 0.83], [10.47, 1.16, 8.15], [3.88, 9.04, 2.52], [2.03, 6.55, 0.76], [7.33, 4.94, 6.42], [6.72, 3.58, 10.08], [10.04, 4.29, 2.68], [9.94, 0.32, 3.36], [2.0, 1.42, 9.91], [0.14, 7.48, 9.98], [6.71, 7.91, 9.48], [10.33, 6.53, 1.99], [9.47, 8.79, 1.71], [8.29, 0.8, 1.73], [1.27, 4.31, 0.69], [8.03, 5.51, 1.67], [7.28, 7.78, 1.66], [0.94, 0.77, 5.96]], "P": [[9.8, 9.97, 5.35], [0.49, 2.92, 9.51], [2.88, 1.91, 5.49], [4.07, 0.37, 9.91], [8.55, 7.11, 0.13], [6.91, 8.3, 7.44], [4.0, 7.28, 1.16], [6.62, 1.14, 5.37]], "W": [[2.82, 4.76, 4.72], [2.24, 7.33, 3.38], [3.65, 5.13, 9.76], [8.61, 1.88, 9.81], [8.92, 9.38, 8.73], [1.29, 8.56, 6.21], [2.97, 0.77, 1.69], [9.04, 1.81, 5.8], [5.43, 9.54, 4.71], [0.05, 2.07, 1.47], [5.51, 7.01, 3.15], [6.47, 0.17, 8.91], [9.03, 7.86, 6.14], [3.77, 5.01, 2.23], [5.9, 5.91, 0.3], [2.18, 2.81, 7.61], [5.78, 1.5, 0.82], [4.5, 2.64, 8.96], [2.95, 10.0, 4.72], [4.78, 0.6, 6.9], [5.31, 5.24, 5.0], [0.32, 5.89, 4.6], [9.81, 3.79, 7.43], [4.17, 2.58, 3.48], [8.52, 6.32, 8.33], [8.21, 6.43, 3.93], [6.95, 2.51, 7.47], [2.46, 7.39, 8.31], [2.42, 10.46, 7.84], [6.34, 4.0, 2.55], [7.97, 9.05, 3.81], [9.43, 4.74, 10.27], [0.03, 10.31, 0.18], [2.43, 9.08, 10.46]]}}, "density": {"method": "The volume that VASP's r²SCAN gave after the learned potential's quench.", "known_error": "Against 31 measured amorphous metals it was 3% high on average, and its root-mean-square error in a change was 9%.", "g_per_cm3": 13.0}, "resistivity": {"method": "Calculated by the Kubo–Greenwood formula, in r²SCAN without spin, by our plane-wave PAW DFT code, at 500 eV on a shifted 3×3×3 mesh. The formula's delta function is broadened to a half-width of 0.1 eV at 1/e of its height. The conductivity is averaged over the axes. The structure is VASP's relaxed one, with no thermal motion, so the temperature enters only by the Fermi function. Spin–orbit coupling, localisation beyond the cell, and a real sample's impurities, voids and surfaces are left out.", "known_error": "It narrowly missed our bar on 93 measured amorphous metals with under 40% of Mn, Fe and Co. It was about 10% low on average, and the root-mean-square error of the logarithm was 26% (32% among films), against 53% for one constant. By a split made afterwards, the 71 that are based on transition metals give 21% against 28%, with 83% of clearly different pairs in the right order, where our bar is 85%. All ten that measure over 300 µΩ cm came out at 0.4 to 0.7 of that. Only one of the 93 held nitrogen, and none was a boride or phosphide of an early transition metal.", "at_300_k_microohm_cm": 164.0, "at_other_broadenings_microohm_cm": {"0.05 eV": 162.0, "0.2 eV": 161.0, "0.4 eV": 156.0}, "notes_on_the_results": {"cautions": ["Among the checked alloys that were calculated at 100 to 200 µΩ cm, one constant did as well as this method (22%), so a small difference from another such alloy may not be real."]}}, "density_of_states": {"method": "Our sums over the same levels, in r²SCAN without spin, by our plane-wave PAW DFT code, each broadened by exp(−x²/s²) with s = 0.15 eV, and counting both spins.", "known_error": "It wasn't checked against measurements. A measured Sommerfeld coefficient is larger than the bare one, by the electrons' coupling to vibrations and spins.", "at_the_fermi_level_per_ev_and_atom": 0.63}, "run_times": ["r²SCAN ground state and Kubo–Greenwood sums in our DFT code (97 atoms): 205 s on 16 vCPUs (AMD EPYC)."]}